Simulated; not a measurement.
{"formula": "Pd3Cu2Au6", "space_group": "P-1", "property": "Mössbauer parameters", "of": {"nucleus": "197Au"}, "method": {"name": "r²SCAN", "program": "dft", "known_error": "Those of linear gold(I) were 11 to 38% too small, and those of square-planar gold(III) up to 1.9 mm/s off, most of all where the measured one is near zero."}, "notes": ["Spin–orbit coupling is left out, which can move the gradients at and beside Au. In our tests it moved some heavy elements' by next to nothing, and Bi's in Bi₂Se₃ by over half.", "Where the asymmetry is near 1, the signs and Vzz's axis say little."], "caution": "Some of these results are doubtful; see the notes after them.", "structure": {"cell": {"a": 4.884, "b": 6.218, "c": 6.333, "alpha": 107.71, "beta": 97.06, "gamma": 104.15}, "sites": [["Pd", "1a", 0, 0, 0], ["Pd", "2i", 0.2768, 0.1033, 0.4557], ["Cu", "2i", 0.3634, 0.4525, 0.2774], ["Au", "2i", 0.089, 0.3618, 0.8176], ["Au", "2i", 0.1886, 0.7243, 0.6332], ["Au", "2i", 0.4571, 0.8128, 0.0927]], "relaxed_in": "r²SCAN", "starting_structure": "a calculated one from the Alexandria database"}, "values": {"sites": {"Au1": {"isomer_shift_mm_per_s": null, "quadrupole_splitting_mm_per_s": 0.4, "Vzz_1e21_V_per_m2": 3.73, "asymmetry": 0.32, "Vzz_axis": "at 37° to its shortest bond (to Au)"}, "Au2": {"isomer_shift_mm_per_s": null, "quadrupole_splitting_mm_per_s": 0.17, "Vzz_1e21_V_per_m2": 1.47, "asymmetry": 0.85, "Vzz_axis": "along its bonds to Cu and Pd"}, "Au3": {"isomer_shift_mm_per_s": null, "quadrupole_splitting_mm_per_s": -0.5, "Vzz_1e21_V_per_m2": -4.55, "asymmetry": 0.44, "Vzz_axis": "at 36° to its shortest bond (to Au)"}}}, "ground_state": {"method": "r²SCAN", "program": "dft", "energy_above_hull_meV_per_atom": 30, "magnetic_order": "none"}, "notes_on_the_results": {"notes": ["The parameters are for atoms at rest. Velocities are for the γ ray of 77.3 keV. The splitting has the sign of eQVzz, for the ground level's tabulated quadrupole moment Q of +547 mb (Stone, IAEA, INDC(NDS)-0833, 2021). A site's number counts its element's sites in the structure's order.", "At Au1 the isomer shift comes out as +0.40 mm/s.", "At Au1, a coarser mesh of k-points changes the quadrupole splitting by 0.03 mm/s.", "At Au2 the isomer shift comes out as +0.52 mm/s.", "At Au2, a coarser mesh of k-points changes the quadrupole splitting by 0.03 mm/s.", "At Au3 the isomer shift comes out as +0.30 mm/s.", "At Au3, a coarser mesh of k-points changes the quadrupole splitting by 0.03 mm/s.", "By Löwdin's projections in the DFT code, Au1's d orbitals hold 9.75 electrons, and dxy + dx²−y² − (dxz + dyz)/2 − dz² is 0.00, with z along the axis of Vzz; Au2's d orbitals hold 9.75 electrons, and dxy + dx²−y² − (dxz + dyz)/2 − dz² is −0.01, with z along the axis of Vzz; Au3's d orbitals hold 9.75 electrons, and dxy + dx²−y² − (dxz + dyz)/2 − dz² is +0.01, with z along the axis of Vzz. These counts move charge from anions to cations, so they compare only between sites with like neighbours, and to about 0.03 electron. A positive imbalance makes Vzz more positive, but uneven p orbitals, which aren't counted, often outweigh it.", "The isomer shift is against a source in Pt, from the density at the nucleus by a straight line that is fitted to the measured shifts of 12 sites. It misses those by nearly a fifth of their range, so the shift isn't given as a value."]}, "run_times": {"this_property": ["r²SCAN single point with electric field gradients (11 atoms, 1,134 k-points): 96 s on 16 vCPUs (Intel Xeon).", "r²SCAN single point with electric field gradients on a coarser k-mesh as a check (11 atoms, 560 k-points): 47 s on 16 vCPUs (Intel Xeon).", "r²SCAN single point (11 atoms, 560 k-points): 46 s on 16 vCPUs (AMD EPYC).", "Together these used 50 vCPU-minutes."]}}